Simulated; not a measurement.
{"formula": "YGaI", "space_group": "P-3m1", "property": "Seebeck coefficient against doping and temperature", "of": {"carriers": "electrons"}, "method": {"name": "Boltzmann equation at a constant relaxation time, on r²SCAN's bands with spin–orbit coupling and without rVV10", "program": "The DFT code and BoltzTraP2 26.3.1", "known_error": "In our tests on six undoped semimetals at 300 K, it had the wrong sign in four, and missed the measured coefficients by 9 to 177 μV/K. In later tests with the DFT code on ScAs and WSi₂, whose bands overlap by over 1 eV, it had the right signs, and missed their small coefficients by up to 7 μV/K. Our only test on a doped crystal whose bands overlap by over 0.1 eV in r²SCAN was Cu₃SbSe₄, which is really a semiconductor, and there it missed measured coefficients by up to 340 μV/K. Our checks add no k-points between the lines that a note describes, so a value can occasionally be off by several times what they show, above all where many bands cross near an edge, as in a supercell."}, "notes": ["Each mass is that of one parabolic band with as many electrons and the same conductivity or Seebeck coefficient. Those are of the electrons alone, and count the undoped crystal's own among them.", "While one sign of carrier conducts, the coefficient depends on how the relaxation time changes with energy, and not on its length. The second set of values has scattering in proportion to the density of states, which in doped crystals missed measurements by more, nearly always falling short, and sometimes had the wrong sign. Among undoped semimetals it had the measured sign in CoSi, NbP, NbAs, TaAs and ScAs, but on r²SCAN's bands not in Fe₂VAl.", "Doping only moves the Fermi level in the static crystal's bands, which is crude at 10²¹ per cm³. Phonon drag and polarons are left out, and whether the crystal can be so doped or so heated isn't calculated."], "caution": "Some of these results are doubtful; see the notes after them.", "structure": {"cell": {"a": 4.158, "c": 11.46}, "sites": [["Y", "2c", 0, 0, 0.1756], ["Ga", "2d", "1/3", "2/3", 0.0286], ["I", "2d", "1/3", "2/3", 0.6499]], "relaxed_in": "r²SCAN+rVV10", "starting_structure": "a calculated one from the Materials Project"}, "values": {"net_doping_per_cm3": [1e+18, 1e+19, 1e+20, 1e+21], "seebeck_coefficient_microvolt_per_K": {"300 K": [-45, -45, -42, -24], "600 K": [-66, -66, -65, -46], "900 K": [-75, -75, -76, -62]}, "seebeck_coefficient_with_scattering_by_density_of_states_microvolt_per_K": {"300 K": [-54, -54, -52, -30], "600 K": [-74, -74, -75, -54], "900 K": [-83, -83, -84, -68]}, "seebeck_coefficient_by_axis_microvolt_per_K": {"a": {"300 K": [-52, -52, -49, -26], "600 K": [-73, -73, -72, -49], "900 K": [-80, -81, -81, -66]}, "c": {"300 K": [14, 15, 21, 74], "600 K": [12, 13, 21, 100], "900 K": [10, 10, 18, 94]}}, "conductivity_over_relaxation_time_1e18_per_ohm_m_s": {"300 K": [32, 33, 35, 62], "600 K": [35, 35, 37, 63], "900 K": [38, 38, 40, 64]}, "conductivity_over_relaxation_time_by_axis_1e18_per_ohm_m_s": {"a": {"300 K": [43, 44, 48, 91], "600 K": [48, 48, 52, 92], "900 K": [54, 54, 57, 94]}, "c": {"300 K": [10, 9.9, 9.6, 3.9], "600 K": [8.3, 8.3, 8.1, 4.2], "900 K": [6.8, 6.8, 6.8, 4.2]}}, "undoped_seebeck_coefficient_microvolt_per_K": {"300 K": -45, "600 K": -66, "900 K": -75}, "undoped_seebeck_coefficient_with_scattering_by_density_of_states_microvolt_per_K": {"300 K": -54, "600 K": -74, "900 K": -83}, "undoped_seebeck_coefficient_by_axis_microvolt_per_K": {"a": {"300 K": -52, "600 K": -73, "900 K": -80}, "c": {"300 K": 14, "600 K": 12, "900 K": 10}}, "undoped_conductivity_over_relaxation_time_1e18_per_ohm_m_s": {"300 K": 32, "600 K": 35, "900 K": 38}, "undoped_conductivity_over_relaxation_time_by_axis_1e18_per_ohm_m_s": {"a": {"300 K": 43, "600 K": 48, "900 K": 54}, "c": {"300 K": 10, "600 K": 8.3, "900 K": 6.8}}, "undoped_carriers_of_each_sign_per_cm3": {"300 K": 3.6e+20, "600 K": 4.1e+20, "900 K": 4.9e+20}, "fermi_level_above_the_conduction_band_bottom_eV": {"300 K": [0.08, 0.08, 0.09, 0.22], "600 K": [0.08, 0.08, 0.09, 0.23], "900 K": [0.08, 0.08, 0.1, 0.23]}, "conductivity_mass_in_electron_masses": {"300 K": [0.46, 0.46, 0.46, 0.51], "600 K": [0.48, 0.48, 0.48, 0.53], "900 K": [0.5, 0.5, 0.51, 0.55]}, "seebeck_mass_in_electron_masses": {"300 K": [1.5, 1.5, 1.4, 1.0], "600 K": [1.3, 1.3, 1.3, 1.0], "900 K": [1.2, 1.2, 1.2, 1.0]}, "highest_power_factor_over_relaxation_time_1e10_W_per_m_K2_s": {"300 K": 6.6, "600 K": 16, "900 K": 26}, "doping_at_that_power_factor_per_cm3": {"300 K": 1e+17, "600 K": 3e+20, "900 K": 6e+20}, "seebeck_coefficient_at_that_power_factor_microvolt_per_K": {"300 K": -45, "600 K": -62, "900 K": -70}, "overlap_of_these_bands_eV": 0.34}, "ground_state": {"method": "r²SCAN+rVV10", "program": "dft", "energy_above_hull_meV_per_atom": 0, "magnetic_order": "none"}, "notes_on_the_results": {"notes": ["The undoped crystal's own electrons and holes change the coefficient by 10 μV/K or more up to 10²⁰ per cm³ at 300 K, up to 10²¹ at 600 K and up to 10²¹ at 900 K, and the second set's often at heavier doping and lower temperature too. Those values hang on the overlap, and on giving electrons and holes the same relaxation time. r²SCAN can close a real gap. HSE06 gives these bands no gap.", "The bands have an overlap of 0.34 eV, against an overlap of 0.33 eV without spin–orbit coupling. A narrow gap or an overlap can change much with the method, and these results with it.", "Within 0.3 eV of their bottom, the conduction bands have minima at L (3 valleys). Valleys with a barrier of under 15 meV between them count as one. Where two bands cross, the interpolation can make the crossing look like a valley.", "The sums count the calculated bands' states within 1.2 eV of the band edges, with BoltzTraP2's limit on the Fermi function's argument (fd._FD_XMAX) set to 60. For the second set, our script finds the mean squared velocity at each energy in bins of 0.005 meV, on up to eight randomly shifted k-meshes.", "BoltzTraP2 interpolated the bands from 570 k-points that symmetry leaves distinct, and misses further points near the edges by about 1 meV. The crystal's lattice planes lie up to 11.5 Å apart, so each k-point near a band edge was put on a line of 12 across the zone, at right angles to those planes. As a check, the sums were repeated with lines of half as many, and with a Fourier series that is smoother from one line to the next, and on a coarser mesh of the interpolated bands, each time with other random shifts. That changes the given tables of Seebeck coefficients and conductivities by 1% or less, with a coefficient's size taken as at least 86 μV/K and at most 500.", "If the real crystal has a gap, even HSE06 may leave it too narrow or closed, since the structure was relaxed without one, which can move the bonds that set it.", "The undoped values hang on the overlap, and the coefficient above all on the assumption that electrons and holes have the same relaxation time.", "The values without an axis are for grains of all orientations side by side. It can conduct under 5% as well along c as it does at best, so the coefficient there is of little use, and a few carriers of the other sign can set it.", "The highest power factor is sought among the dopings of 10¹⁷ to 10²¹ per cm³ that give the coefficient the carriers' own sign, and leave the Fermi level within 0.5 eV of the overlap. At 300 K it is still rising at one of those limits. At 300, 600 and 900 K its coefficient is under 100 μV/K in size, so the carriers' own conduction of heat would leave a poor thermoelectric."]}, "run_times": {"this_property": ["r²SCAN single point, 2 runs (6 atoms): 6 s (72 k-points) and 14 s (576 k-points) on 4 vCPUs (AMD EPYC).", "r²SCAN single point with band energies, 2 runs (6 atoms, 400 k-points): 11 s (bands at 27 k-points) and 18 s (bands at 166 k-points) on 4 vCPUs (AMD EPYC).", "r²SCAN single point with band energies (6 atoms, 400 k-points, bands at 505 k-points): 10 s on 16 vCPUs (AMD EPYC).", "r²SCAN+SOC single point with band energies, 3 runs (6 atoms, 400 k-points): from 13 s (bands at 31 k-points) to 25 s (bands at 256 k-points) on 16 vCPUs (AMD EPYC), summing to 63 s.", "r²SCAN+SOC single point with band energies (6 atoms, 400 k-points, bands at 180 k-points): 4.6 min on 4 vCPUs (Intel Xeon).", "BoltzTraP2, band interpolation and Boltzmann transport, 4 runs (6 atoms, 6 bands): from 8 s (462 irreducible k-points) to 24 s (570 irreducible k-points) on 4 vCPUs (AMD EPYC), summing to 50 s.", "BoltzTraP2, band interpolation and search for valleys (6 atoms, 6 bands, 396 irreducible k-points): 3 s on 4 vCPUs (AMD EPYC).", "Together these used 45 vCPU-minutes."]}}